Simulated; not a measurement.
{"formula": "K2Zn6O7", "space_group": "P4_2/mnm", "property": "band gap", "method": {"name": "HSE06, without phonons or spin–orbit coupling, but for the values that name the coupling", "program": "dft", "known_error": "In our tests on 31 oxides and halides of Zn, Cd, Ga, In, Ge, Sn or Sb, HSE06's gap was nearly always narrower than the measured one, by 0.55 eV on average."}, "structure": {"cell": {"a": 10.823, "c": 3.318}, "sites": [["K", "4f", 0.3579, 0.3579, 0], ["Zn", "4f", 0.1214, 0.1214, 0], ["Zn", "8i", 0.1521, 0.5869, 0], ["O", "2a", 0, 0, 0], ["O", "4g", 0.3075, 0.6925, 0], ["O", "8i", 0.0042, 0.6878, 0]], "relaxed_in": "r²SCAN", "starting_structure": "a measured one from the Crystallography Open Database"}, "values": {"band_gap_eV": 2.56, "gap_type": "direct", "valence_top_at": "Γ", "conduction_bottom_at": "Γ", "least_direct_gap_eV": 2.56, "band_gap_with_spin_orbit_eV": 2.56}, "ground_state": {"method": "r²SCAN", "program": "dft", "energy_above_hull_meV_per_atom": 6, "band_gap_eV": 1.4, "magnetic_order": "none"}, "notes_on_the_results": {"notes": ["Spin–orbit coupling doesn't change the gap in r²SCAN on this structure, and so is taken not to change HSE06's.", "The remaining notes are on the crystal's structure and ground state.", "The crystal's relaxation began in space group P4_2nm with 30 atoms in the primitive cell, and ended within 0.03 Å of the higher symmetry of space group P4_2/mnm."]}, "run_times": {"this_property": ["HSE06 single point with band energies (30 atoms, 72 k-points, bands at 2 k-points): 2.4 min on 16 vCPUs (AMD EPYC).", "r²SCAN+SOC single point with band energies (30 atoms, 32 k-points, with a search for the band edges over many further k-points): 52 s on 16 vCPUs (AMD EPYC).", "Together these used 53 vCPU-minutes.", "Of these, the runs added for a study of the band edges with spin–orbit coupling (methods run: r²SCAN+SOC) used 14 vCPU-minutes.", "A calculation may also rest on runs that weren't added for it."]}}